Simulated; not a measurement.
{"formula": "Cs6NbP4", "space_group": "P6_3mc", "property": "orbital make-up of the electronic states", "method": {"name": "r²SCAN+rVV10, with Löwdin's projections of the states", "program": "our DFT code", "known_error": "In our tests on 61 crystals, our DFT code and VASP agreed within 0.05 eV on a centre and 1 point on a share nine times in ten, but another choice of orbitals often changes a share by 10 to 60% of itself, and typically moves a centre by 0.1 eV, or by 0.3 for an early metal's d and 0.7 for a metal's p."}, "notes": ["Our DFT code projects the states on free atoms' orbitals, made orthogonal by Löwdin's method, and our own script averages over energy, so counts and shares are approximate.", "A shell's centre is the mean energy of the middle 80% of its filled states, over all its element's atoms, and its marks are the means around their 10% and 90% points. Its count includes its share of the bonds, so a formally empty shell has one too.", "Energies are from the Fermi level, and states are counted down to −17 eV. A shell may have gaps between its marks, so its centre is a mean and needn't be a level. Weight in a distant band can pull a mark far out, and the centre too.", "Densities of states are of both spins, and are converged to about 5%, except beside narrow peaks and in dips. Those at the Fermi level are averaged over about 0.1 eV, so beside a steep edge they take in its tail.", "The empty d shell of Cs isn't projected on, though those of Ca, Sr and Ba are. So the other atoms' figures take in part of that weight, and can read up to about a fifth higher than they would beside one of those three.", "The rest of the states lies in shells that aren't named, such as most elements' outer s, or in no orbital, as between the atoms. Most metals' empty p shells aren't projected on, so their neighbours' counts and shares take in part of that weight.", "These states are calculated without spin–orbit coupling, which would split Cs 5p."], "caution": "The crystal's structure or ground state is in some doubt; see the notes after the results.", "values": {"filled_shells": {"Cs 5p": {"electrons_per_atom": 5.9, "centre_eV": -9.42, "lower_mark_eV": -10.1, "upper_mark_eV": -8.7}, "Nb 4d": {"electrons_per_atom": 4.1, "centre_eV": null, "lower_mark_eV": null, "upper_mark_eV": -1.4}, "P 3p": {"electrons_per_atom": 4.3, "centre_eV": -1.11, "lower_mark_eV": -1.9, "upper_mark_eV": -0.2}}, "states_at_the_fermi_level_per_eV_per_atom": 0.66, "mean_states_per_eV_per_atom_in_ranges_from_the_fermi_level": {"−1.5 to 0 eV": 0.81, "−0.3 to 0 eV": 0.95, "0 to 0.3 eV": 0.28, "0 to 1.5 eV": 0.16}, "shares_at_the_fermi_level_percent": {"P 3p": 89, "the rest": 10}, "states_at_the_fermi_level_per_eV_per_atom_of_its_element": {"Nb 4d": 0.03, "P 3p": 1.63}}, "structure": {"cell": {"a": 10.773, "c": 8.72}, "sites": [["Cs", "6c", 0.1441, 0.8559, 0], ["Cs", "6c", 0.4634, 0.5366, 0.3096], ["Nb", "2b", "1/3", "2/3", 0.7092], ["P", "2b", "1/3", "2/3", 0.9823], ["P", "6c", 0.2107, 0.7893, 0.6231]], "relaxed_in": "r²SCAN+rVV10", "starting_structure": "a calculated one from the Alexandria database"}, "ground_state": {"method": "r²SCAN+rVV10", "program": "our DFT code", "energy_above_hull_meV_per_atom": 0, "magnetic_order": "ferromagnetic", "kind_of_order_is_decided_in_this_method": false}, "notes_on_the_results": {"notes": ["Part of Nb 4d lies far down, among the s bands, which pull its lower mark down to −6.0 eV, and can pull its centre too, which comes out at −1.79 eV, so neither is given as a value.", "Within 1.5 eV of the Fermi level the density of states, per eV and atom and averaged over about 0.1 eV, is highest (2.17) at the lower end of that range. Unaveraged, it is under 0.002, as in a gap or a very light band, from about +0.43 to +1.13 eV.", "The remaining notes are on the crystal's structure and ground state.", "The magnetic order is undecided, since a rougher run with opposed spins, which are slight within the atomic spheres, ended near or below parallel spins and wasn't followed up. DFT often gives a metal weak moments that the real one lacks, so this one's may not be real.", "The ground state's Fermi level lies about 0.4 eV below a gap of about 0.7 eV, with 2 holes between them for every 22 atoms."]}, "run_times": {"this_property": ["Our DFT code, r²SCAN+rVV10 single point with density of states (22 atoms, 4×4×4 k-mesh, 392-point k-mesh for the density of states, spin-polarised): 5.4 min on 16 vCPUs (Intel Xeon)."]}}